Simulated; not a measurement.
{"formula": "URuB4", "space_group": "Cmmm", "property": "plasma frequency and Fermi velocity", "method": {"name": "r²SCAN", "program": "The DFT code and BoltzTraP2 26.3.1", "known_error": "In our tests on 28 metals, its plasma frequencies missed the measured ones by 13% in the median and were mostly too high, most of all in the magnets Fe and FeSn, at 1.7 and 2.6 times the measured."}, "notes": ["BoltzTraP2 interpolated the bands from 4746 irreducible k-points. The sums over the Fermi surface are at 300 K, without spin–orbit coupling, averaged over magnetic domains. The plasma frequency is Drude's, unscreened. All electrons are taken to have one mean free path λ, which isn't calculated. Correlations that make electrons heavier are left out.", "In reality an actinide's 5f bands are much changed by spin–orbit coupling and by correlation, which are left out, so these figures are only a rough guide wherever those bands reach the Fermi level.", "These are the figures of the magnetic order that is given, and can change much with that order.", "The remaining notes are on the crystal's structure and ground state.", "A partly filled 5f shell has several states in r²SCAN, and a calculation can end in one that is up to 0.1 eV per atom above the lowest, with another gap and another ranking of the magnetic orders. In our tests, r²SCAN's volumes for metals with moments on uranium ran from 4% too small to 7% too large.", "DFT can miss strong correlation in the 5f bands of uranium, so the real states at the Fermi level may be quite different.", "r²SCAN can give a metal moments that are too large, or that the real one lacks, and can choose the wrong order."], "caution": "The crystal's structure or ground state is in some doubt; see the notes after the results.", "structure": {"cell": {"a": 7.338, "b": 9.428, "c": 3.54}, "sites": [["U", "4i", 0, 0.2004, 0], ["Ru", "4g", 0.3125, 0, 0], ["B", "4h", 0.1223, 0, 0.5], ["B", "4j", 0, 0.4081, 0.5], ["B", "8q", 0.2234, 0.3416, 0.5]], "relaxed_in": "r²SCAN", "starting_structure": "a calculated one from the Materials Project"}, "values": {"plasma_frequency_eV": 2.09, "rms_fermi_velocity_1e5_m_per_s": 1.89, "resistivity_times_mean_free_path_1e-16_ohm_m2": 24.3, "lowest_plasma_frequency_eV": 2.04, "highest_plasma_frequency_eV": 2.15, "resistivity_times_mean_free_path_along_best_axis_1e-16_ohm_m2": 22.4, "resistivity_times_mean_free_path_along_worst_axis_1e-16_ohm_m2": 26.7}, "ground_state": {"method": "r²SCAN", "program": "dft", "energy_above_hull_meV_per_atom": 0, "magnetic_order": "antiferromagnetic"}, "notes_on_the_results": {"notes": ["The plasma frequency is 2.15 eV along c, 2.09 along a and 2.04 along b, with a root mean square of 2.09. On their own k-mesh, these sums have 0.48 states per eV and atom at the Fermi level.", "The resistivity times λ is 22.4 × 10⁻¹⁶ Ω m² along c, 24.0 along a and 26.7 along b, with a harmonic mean of 24.3.", "The remaining notes are on the crystal's structure and ground state.", "The ground state's moments on uranium are the spins alone, without the orbital moments that spin–orbit coupling brings. The real moments on uranium, and their order, may be quite different, and in many such metals they vanish."]}, "run_times": {"this_property": ["r²SCAN single point with band energies, 21 runs (24 atoms, 432 k-points, spin-polarised): from 2.3 min (bands at 320 k-points) to 4.7 min (bands at 527 k-points) on 16 vCPUs (AMD EPYC), summing to 70 min.", "BoltzTraP2, band interpolation and Boltzmann transport, 4 runs (24 atoms, 18 bands): from 5 s (644 irreducible k-points) to 14 s (1,712 irreducible k-points) on 4 vCPUs (AMD EPYC), summing to 33 s.", "BoltzTraP2, band interpolation and Boltzmann transport (24 atoms, 18 bands, 4,746 irreducible k-points): 86 s on 32 vCPUs (AMD EPYC).", "Together these used 19 vCPU-hours."]}}